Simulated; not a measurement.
{"formula": "Sr2Cu4SbAs3", "space_group": "P-4m2", "property": "electric field gradients and quadrupole couplings", "method": {"name": "r²SCAN", "program": "dft", "known_error": "In our tests on 74 crystals, 83 quadrupole couplings of various elements lay typically 10% from the measured ones, and within 25% four times in five, though small ones can be far off."}, "notes": ["The gradients are for atoms at rest. Vzz is the tensor's principal value of largest size. A coupling is the size of eQVzz/h, for the isotope's tabulated quadrupole moment Q (Stone, IAEA, INDC(NDS)-0833, 2021). A site's number counts its element's sites in the structure's order.", "Spin–orbit coupling is left out, which can move the gradients at and beside Sb. In our tests it moved some heavy elements' by next to nothing, and Bi's in Bi₂Se₃ by over half."], "caution": "Some of these results are doubtful; see the notes after them.", "values": {"sites": {"Sr": {"Vzz_1e21_V_per_m2": 1.98, "asymmetry": 0.2, "isotope": "87Sr", "quadrupole_coupling_size_MHz": 14.6, "highest_NQR_line_MHz": 2.43}, "Cu1": {"Vzz_1e21_V_per_m2": 0.87, "asymmetry": 0.0, "Vzz_axis": "along c", "isotope": "63Cu", "quadrupole_coupling_size_MHz": 4.62, "highest_NQR_line_MHz": 2.31}, "Cu2": {"Vzz_1e21_V_per_m2": 0.88, "asymmetry": 0.0, "Vzz_axis": "along c", "isotope": "63Cu", "quadrupole_coupling_size_MHz": 4.66, "highest_NQR_line_MHz": 2.33}, "Cu3": {"Vzz_1e21_V_per_m2": -3.76, "asymmetry": 0.01, "Vzz_axis": "along c (towards a neighbouring As)", "isotope": "63Cu", "quadrupole_coupling_size_MHz": 20.0, "highest_NQR_line_MHz": 10.0}, "Sb": {"Vzz_1e21_V_per_m2": -28.9, "asymmetry": 0.0, "isotope": "121Sb", "quadrupole_coupling_size_MHz": 380, "highest_NQR_line_MHz": 114}, "As1": {"Vzz_1e21_V_per_m2": -18.5, "asymmetry": 0.0, "isotope": "75As", "quadrupole_coupling_size_MHz": 139, "highest_NQR_line_MHz": 69.6}, "As2": {"Vzz_1e21_V_per_m2": -0.46, "asymmetry": 0.97, "isotope": "75As", "quadrupole_coupling_size_MHz": 3.45, "highest_NQR_line_MHz": 1.98}}}, "structure": {"cell": {"a": 4.344, "c": 10.347}, "sites": [["Sr", "2g", 0, 0.5, 0.2331], ["Cu", "1a", 0, 0, 0], ["Cu", "1b", 0.5, 0.5, 0], ["Cu", "2g", 0, 0.5, 0.6402], ["Sb", "1c", 0.5, 0.5, 0.5], ["As", "1d", 0, 0, 0.5], ["As", "2g", 0, 0.5, 0.873]], "relaxed_in": "r²SCAN", "starting_structure": "a calculated one from the Alexandria database"}, "ground_state": {"method": "r²SCAN", "program": "dft", "energy_above_hull_meV_per_atom": 17, "magnetic_order": "none"}, "notes_on_the_results": {"notes": ["By Löwdin's projections, Cu1's d orbitals hold 9.76 electrons, and dxy + dx²−y² − (dxz + dyz)/2 − dz² is +0.02, with z along the axis of Vzz; Cu2's d orbitals hold 9.76 electrons, and dxy + dx²−y² − (dxz + dyz)/2 − dz² is +0.02, with z along the axis of Vzz; Cu3's d orbitals hold 9.74 electrons, and dxy + dx²−y² − (dxz + dyz)/2 − dz² is 0.00, with z along the axis of Vzz. These counts move charge from anions to cations, so they compare only between sites with like neighbours, and to about 0.03 electron. A positive imbalance makes Vzz more positive, but uneven p orbitals, which aren't counted, often outweigh it.", "At Sr, Sb, As1 and As2, a coarser mesh of k-points may change the gradient by up to a quarter, or by 0.04 × 10²¹ V/m² where it is small.", "Where the asymmetry is near 1, Vzz's sign and axis say little."]}, "run_times": {"this_property": ["r²SCAN single point with electric field gradients (10 atoms, 2,000 k-points): 34 s on 16 vCPUs (AMD EPYC).", "r²SCAN single point with electric field gradients (10 atoms, 968 k-points): 71 s on 4 vCPUs (AMD EPYC).", "r²SCAN single point (10 atoms, 432 k-points): 52 s on 4 vCPUs (AMD EPYC).", "Together these used 17 vCPU-minutes."]}}